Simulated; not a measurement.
{"formula": "Ce10S19", "space_group": "P4_2/n", "property": "band gap", "method": {"name": "HSE06, without phonons or spin–orbit coupling", "program": "dft", "known_error": "We have no test on such magnets, and in our tests on 44 magnetic insulators of 3d metals HSE06 missed the measured gap by 0.7 eV on average."}, "notes": ["The remaining notes are on the crystal's structure and ground state.", "r²SCAN leaves the 4f electron of trivalent Ce at the Fermi level, which can make an insulator a metal. A partly filled 4f shell has several states in r²SCAN, and a calculation can end in one that is up to 0.1 eV per atom above the lowest.", "r²SCAN can give a metal moments that are too large, or that the real one lacks, and can choose the wrong order."], "caution": "The crystal's structure or ground state is in some doubt; see the notes after the results.", "structure": {"origin_choice": 2, "cell": {"a": 9.043, "c": 16.227}, "sites": [["Ce", "4e", 0.75, 0.25, 0.1129], ["Ce", "8g", 0.0424, 0.1514, 0.3776], ["Ce", "8g", 0.0555, 0.1472, 0.8981], ["S", "2a", 0.25, 0.25, 0.25], ["S", "4e", 0.75, 0.25, 0.4329], ["S", "8g", 0.0302, 0.6989, 0.2514], ["S", "8g", 0.049, 0.1511, 0.0748], ["S", "8g", 0.0539, 0.1484, 0.5622], ["S", "8g", 0.0796, 0.6113, 0.7503]], "relaxed_in": "r²SCAN", "starting_structure": "a calculated one from the Materials Project"}, "values": {"band_gap_eV": 1.21, "gap_type": "direct", "valence_top_at": "Γ", "conduction_bottom_at": "Γ", "least_direct_gap_eV": 1.21}, "ground_state": {"method": "r²SCAN", "program": "dft", "energy_above_hull_meV_per_atom": 9, "band_gap_eV": 0.0, "magnetic_order": "ferromagnetic", "kind_of_order_is_decided_in_this_method": false}, "notes_on_the_results": {"notes": ["Both edges belong to the majority spin.", "The structure was relaxed as a metal's, since r²SCAN leaves it no gap.", "The remaining notes are on the crystal's structure and ground state.", "The magnetic order is undecided, since the lowest states are too close to rank with confidence.", "The ground state's bands, in r²SCAN, touch or overlap only slightly, and that functional can close a real gap."]}, "run_times": {"this_property": ["HSE06 single point with band energies (58 atoms, 4 k-points, bands at 3 k-points, spin-polarised): 3.6 h on 32 vCPUs (Intel Xeon)."]}}